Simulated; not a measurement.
{"formula": "SrTiO3", "space_group": "Pm-3m", "property": "a dopant's or impurity's charge states, levels and formation energy", "of": {"defect": "Hf on Sr's site"}, "series": ["Guests on Sr's site in SrTiO3 (Pm-3m)", "Hf on Sr's site in different crystals"], "results": {"r²SCAN": {"method": {"name": "r²SCAN supercell at one k-point, searched from several starting structures in PBEsol, corrected for its size, and set against HSE06's band edges, with the energies of the states that are stable or nearly so from a larger supercell of 130 atoms", "program": "VASP 6.6.1 for the supercells and the alignment of the band edges, and our DFT code for the host's permittivities, gap in HSE06 and competing phases, with our own scripts for the search, the relaxations and the size correction", "known_error": "As it's run here, against 33 measured levels of 4d and 5d metals on a site (21 in Si or Ge), this method was 0.18 eV off on average, or 14% of the gap (35% at worst), and mostly too high, where guessing mid-gap is 26% off. Any that it didn't find in the gap (5) count as at its edge. That passed our mark. The tests of the method as it's run here weren't blind: the calculation, and our rules for which values count, were refined after results on those cases had been seen, though nothing was fitted to them. Formation energies were checked only for 8 interstitial 3d metals in Si, and were 0.43 eV (16%) from measured ones on average, and mostly too low.", "formation_energies": "They are VASP's, all raised by 0.12 eV, which is our DFT code's difference from it on single points at a charge of +2, each with its own elements. That is because VASP's PAW files here are lighter."}, "values": {"host_band_gap_in_HSE06_eV": 3.33, "stable_charges": [2, 1, 0], "further_charges_may_be_stable": true, "transition_levels": [{"charges": "+2/+1", "rests_on": "a hydrogen-like model with r²SCAN's band mass", "above_valence_band_eV": 3.33, "below_conduction_band_eV": 0.0, "kind": "shallow donor"}, {"charges": "+1/0", "rests_on": "a hydrogen-like model with r²SCAN's band mass", "above_valence_band_eV": 3.33, "below_conduction_band_eV": 0.0, "kind": "shallow donor"}], "formation_energy_with_fermi_level_at_valence_band_top_eV": {"+2": -5.21, "+1": -1.88, "0": 1.45}, "formation_energy_with_fermi_level_in_mid_gap_eV": -1.88, "growth_for_these_energies": {"favours_the_defect": "most", "chemical_potentials_from_elements_at_0_K_eV": {"Hf": -2.05, "Sr": -2.26}, "in_equilibrium_with": ["solid TiO from the Materials Project", "solid HfO₂ from the Materials Project"]}}, "bader_charges": {"method": "Bader's partition of r²SCAN's density in our DFT code, on VASP's structures and spins, in units of e. They are usually much smaller than formal charges.", "by_the_cell's_charge": {"+2": {"guest": 2.68, "atom_that_it_replaces": 1.63, "nearest_neighbours": [{"element": "O", "count": 6, "mean_charge": -1.33, "in_the_perfect_crystal": -1.32}]}}}, "second_code": {"method": "Our DFT code repeated the stable states in r²SCAN as single points on VASP's structures and spins, with its own PAW files and its own energies of the elements. It then searched each for a lower electronic state, with the spin free and the atoms held. The structures, the band edges, any change in a larger supercell and any hydrogen-like estimate are taken from the first calculation, so those aren't checked.", "formation_energy_from_the_elements_in_mid_gap": {"VASP_eV": -1.78, "dft_eV": -1.66, "difference_as_percent": 6.6}, "search_by_charge": {"+2": "It found no state more than 0.05 eV lower."}}}, "HSE06": {"method": {"name": "HSE06 supercell at one k-point, with the atoms relaxed from where r²SCAN left them after a search in PBEsol, and corrected for its size, with r²SCAN's changes of energy in a larger supercell of 130 atoms", "program": "Our DFT code, after the semilocal runs in VASP 6.6.1, with our own scripts for the search, the relaxations and the size correction", "known_error": "As it's run here, against 33 measured levels of 4d and 5d metals on a site (21 in Si or Ge), this method was 0.12 eV off on average, or 10% of the gap (32% at worst), and mostly too high, where guessing mid-gap is 26% off. Any that it didn't find in the gap (6) count as at its edge. That passed our mark. The tests of the method as it's run here weren't blind: the calculation, and our rules for which values count, were refined after results on those cases had been seen, though nothing was fitted to them."}, "values": {"host_band_gap_eV": 3.33, "stable_charges": [2, 1, 0], "further_charges_may_be_stable": true, "transition_levels": [{"charges": "+2/+1", "rests_on": "a hydrogen-like model with r²SCAN's band mass", "above_valence_band_eV": 3.33, "below_conduction_band_eV": 0.0, "kind": "shallow donor"}, {"charges": "+1/0", "rests_on": "a hydrogen-like model with r²SCAN's band mass", "above_valence_band_eV": 3.33, "below_conduction_band_eV": 0.0, "kind": "shallow donor"}]}}, "DD-RSH-CAM": {"method": {"name": "DD-RSH-CAM supercell at one k-point, with the atoms relaxed from where r²SCAN left them after a search in PBEsol, and corrected for its size, with r²SCAN's changes of energy in a larger supercell of 130 atoms", "program": "Our DFT code, after the semilocal runs in VASP 6.6.1, with our own scripts for the search, the relaxations and the size correction", "known_error": "As it's run here, against 31 measured levels of 4d and 5d metals on a site (21 in Si or Ge), this method was 0.17 eV off on average, or 13% of the gap (32% at worst), and mostly too high, where guessing mid-gap is 25% off. Any that it didn't find in the gap (6) count as at its edge. That passed our mark. It gave no value for 2 more. The tests of the method as it's run here weren't blind: the calculation, and our rules for which values count, were refined after results on those cases had been seen, though nothing was fitted to them."}, "values": {"host_band_gap_eV": 4.27, "stable_charges": [2, 1, 0], "further_charges_may_be_stable": true, "transition_levels": [{"charges": "+2/+1", "above_valence_band_eV": 3.87, "below_conduction_band_eV": 0.39}, {"charges": "+1/0", "above_valence_band_eV": null, "below_conduction_band_eV": null}], "capture_of_a_carrier": {"charge_before": 1, "captures": "hole", "zero_phonon_line_eV": 3.87, "relaxation_energy_eV": 1.03, "mean_phonon_energy_meV": 93, "huang_rhys_factor": 11.1, "classical_barrier_to_nonradiative_capture_eV": 1.96, "emission_peak_if_radiative_eV": 2.84, "emission_width_at_300_K_eV": 0.75}}}}, "agreement": "The functionals r²SCAN, HSE06 and DD-RSH-CAM agree that this defect can turn positive (a donor level), and that it is stable at a charge of +2, +1 and 0. A level counts here however deep it is, and needn't dope the crystal. Further charges may be stable in each. Of the levels that can be compared, (+2/+1) differs most: r²SCAN, HSE06 and DD-RSH-CAM put it 100%, 100% and 91% of the way up their gaps, and differ by 9% of the gap. In r²SCAN and HSE06 it is taken as shallow, with a hydrogen-like model's depth. Levels that aren't settled in DD-RSH-CAM are left out of this comparison, and may differ more. These results aren't independent: the hybrids start from r²SCAN's structures and spins, or from each other's, and try no other charge, and r²SCAN takes HSE06's band edges.", "formation_energy_from_the_elements_in_mid_gap": {"about": "The guest comes from its element at 0 K, and any atom that it replaces returns to its own, so no compound limits their chemical potentials. The Fermi level is in the middle of HSE06's gap, and each method has its own lowest charge there. The elements have r²SCAN's structures and magnetic orders in each method, but for weak moments and moves worth under 0.05 eV, and any change that r²SCAN found in a larger supercell is added in each. Unless it's noted otherwise, the r²SCAN and rev-vdW-DF2 values are VASP's, shifted by our DFT code's difference from it on single points in r²SCAN. The HSE06 value comes from the same code and supercells as its levels, with no dispersion forces. The rev-vdW-DF2 value comes from single points in VASP on r²SCAN's structures and spins, at each charge within 0.5 eV of the lowest in r²SCAN. HSE06's and rev-vdW-DF2's formation energies haven't been checked against measurements. HSE06's value rests on elemental Hf, and a hybrid is poorly suited to a metal with partly filled d bands.", "r²SCAN": {"program": "VASP, shifted towards our DFT code", "charge": 2, "energy_eV": -1.66}, "HSE06": {"program": "our DFT code", "charge": 2, "energy_eV": -1.97, "by_charge_with_fermi_level_at_valence_band_top_eV": {"+2": -5.3}}, "rev-vdW-DF2": {"program": "VASP, shifted towards our DFT code", "charge": 2, "energy_eV": -1.34}, "agreement": {"on_the_sign": "they agree", "spread_eV": 0.63, "spread_as_percent_of_the_mean_size": 38}}, "explaining_quantities": {"about": "These are for the first supercell, and the charges that came out stable, except those whose energy is only an estimate. Each functional relaxes from the last one's structure, and stops once it's predicted to gain under 8 meV more (16 in r²SCAN, after its first step), so distances may be a few hundredths of an Å off its own minimum, or still the last one's. One k-point can split bonds that should be equal, by as much as 6% for a soft centre in a narrow gap, and so a splitting of that size doesn't show a real distortion. A guest's move off its site may be false too. Orbitals are Kohn–Sham ones at the supercell's one k-point, which misses the band edges, and count from that functional's own valence-band top with no correction for the cell's charge, so they aren't transition levels. The nearest atoms needn't all be bonded.", "host_band_edges_on_r²SCAN's_structure_with_the_mean_potentials_aligned": {"r²SCAN": {"valence_band_top_eV": 0.0, "conduction_band_bottom_eV": 2.24}, "HSE06": {"valence_band_top_eV": -0.7, "conduction_band_bottom_eV": 2.63}}, "r²SCAN": {"moments_and_shares": "within VASP's atomic spheres", "nearest_atoms_of_the_replaced_atom_Å": {"O": [2.76, 2.76, 2.76, 2.76, 2.76, 2.76, 2.76, 2.76, 2.76, 2.76, 2.76, 2.76]}, "by_charge": {"+2": {"no_atom_moved_in_this_functional": true, "nearest_atoms_Å": {"O": [2.03, 2.13, 2.14, 2.15, 2.18, 2.18, 3.27, 3.28], "Ti": [2.97, 2.98, 3.25, 3.26]}, "guest_off_its_site_Å": 0.78, "largest_move_of_a_host_atom_Å": 0.55, "the_cell's_moment_μB": 0, "highest_filled_orbital": {"eV": -0.39, "percent_on_the_guest": 0}, "lowest_empty_orbital": {"eV": 2.63, "percent_on_the_guest": 0}}}}, "HSE06": {"moments_and_shares": "Hirshfeld's and Voronoi's, in our DFT code", "nearest_atoms_of_the_replaced_atom_Å": {"O": [2.76, 2.76, 2.76, 2.76, 2.76, 2.76, 2.76, 2.76, 2.76, 2.76, 2.76, 2.76]}, "by_charge": {"+2": {"nearest_atoms_Å": {"O": [2.03, 2.14, 2.15, 2.15, 2.22, 2.23, 3.23, 3.24], "Ti": [2.99, 3.0, 3.25, 3.27]}, "guest_off_its_site_Å": 0.77, "largest_move_of_a_host_atom_Å": 0.52, "the_cell's_moment_μB": 0, "highest_filled_orbital": {"eV": -0.4, "percent_on_the_guest": 0}, "lowest_empty_orbital": {"eV": 3.85, "percent_on_the_guest": 0}}}}, "DD-RSH-CAM": {"moments_and_shares": "Hirshfeld's and Voronoi's, in our DFT code", "nearest_atoms_of_the_replaced_atom_Å": {"O": [2.76, 2.76, 2.76, 2.76, 2.76, 2.76, 2.76, 2.76, 2.76, 2.76, 2.76, 2.76]}, "by_charge": {"+2": {"nearest_atoms_Å": {"O": [2.02, 2.13, 2.14, 2.15, 2.23, 2.24, 3.21, 3.22], "Ti": [2.99, 3.0, 3.25, 3.27]}, "guest_off_its_site_Å": 0.78, "largest_move_of_a_host_atom_Å": 0.5, "the_cell's_moment_μB": 0, "highest_filled_orbital": {"eV": -0.38, "percent_on_the_guest": 0}, "lowest_empty_orbital": {"eV": 4.8, "percent_on_the_guest": 0}}, "+1": {"nearest_atoms_Å": {"O": [2.02, 2.13, 2.14, 2.15, 2.17, 2.23, 3.24, 3.26], "Ti": [2.97, 2.97, 3.26, 3.27]}, "guest_off_its_site_Å": 0.79, "largest_move_of_a_host_atom_Å": 0.55, "the_cell's_moment_μB": 1, "moment_on_the_guest_μB": 0.0, "highest_filled_orbital": {"eV": 2.27, "percent_on_the_guest": 0}, "lowest_empty_orbital": {"eV": 4.98, "percent_on_the_guest": 0}}}}}, "structure": {"host": {"relaxed_in": "r²SCAN", "relaxed_by": "our DFT code", "cell": {"a": 3.907}, "sites": [["Sr", "1a", 0, 0, 0], ["Ti", "1b", 0.5, 0.5, 0.5], ["O", "3c", 0, 0.5, 0.5]], "starting_structure": "a measured one from the Crystallography Open Database"}, "defect_in_r²SCAN": {"supercell_vectors_Å": [[3.907, 7.813, 3.907], [3.907, 3.907, -7.813], [-3.907, 7.813, -3.907]], "the_16_nearest_atoms_from_the_guest_by_charge_Å": {"+2": [["O", -1.41, 0.0, -1.46], ["O", -0.74, 0.0, 1.99], ["O", -1.06, -1.84, 0.29], ["O", -1.08, 1.84, 0.28], ["O", 0.78, 1.48, -1.4], ["O", 0.78, -1.46, -1.42], ["Ti", -1.29, -2.05, -1.72], ["Ti", -1.29, 2.05, -1.73], ["Ti", -1.24, 1.97, 2.26], ["Ti", -1.25, -1.97, 2.28], ["O", 0.82, 2.21, 2.27], ["O", 0.8, -2.18, 2.32], ["Sr", -3.35, 0.02, 0.3], ["O", 2.57, 0.01, 2.29], ["O", 2.81, -1.97, 0.33], ["O", 2.85, 1.97, 0.33]]}}}, "notes": {"on all the methods": ["The perfect crystal gains by a distortion that a defect or a carrier set off in another calculation, so it is probably unstable at 0 K. These numbers count from the undistorted form, and a state whose cell has taken up that distortion comes out too low.", "Charges from +2 to 0 were calculated, in a supercell of 60 atoms whose images lie 9.6 Å apart. There, at one mean-value k-point, away from Γ, VASP relaxed 23 defect structures with PBEsol, and then, with r²SCAN, the best at each charge that the defect held. A relaxation stops, often at its first step in the second functional, once it is predicted to gain under 4 meV more in the first or 8 meV in the second (16 after its first step), and that gain is counted. One that runs out of steps may have up to 50 meV left. The size correction (after Kumagai and Oba) uses a static permittivity taken as over 200. In our DFT code's perturbation theory with r²SCAN a polar vibration is imaginary, at 91i cm⁻¹, so the crystal has no static permittivity of its own, and that vibration is taken as real and very soft. Of the structures in PBEsol, 12 began from random distortions, at a charge of +2. Where PBEsol left other forms near the best there, the lowest few were relaxed in r²SCAN too. That stage found no clearly lower state that is counted.", "Only the nearest neighbours are listed, so longer bonds may be left out.", "Every value leaves out spin–orbit coupling, which in r²SCAN narrows the host's gap by 0.02 eV (1%). It is strong in the 5d shell of Hf, so any level or spin that involves that shell is less sure.", "The host was relaxed with its symmetry kept. On a coarser k-mesh that both codes took, VASP's gap with the supercell's PAW files differs from our DFT code's in HSE06 by −0.077 eV (−2.3%), and in DD-RSH-CAM by −0.089 eV (−2.1%). The conduction-band bottom is set by our DFT code's gap, so depths below it from VASP's cells would change by as much against VASP's own.", "DD-RSH-CAM's share of exact exchange comes from the electronic permittivity in r²SCAN, and wasn't made self-consistent. Fitted to the screening in the random-phase approximation on r²SCAN's bands, its inverse range is 1.43 Å⁻¹.", "The search can still miss a lower structure. In 91 settled defects of a random sample, twelve further random starting structures at each charge that they held lowered the least energy at some Fermi level by over 0.1 eV in 11, in r²SCAN's first supercell. The median of those falls was 0.4 eV (17% of the gap), and the largest 1.9 eV. Counting unstable charges too, 27 of 424 states fell by over 0.1 eV. This record's values include no such further random structures.", "To scale any error here, 0.1 eV is 3% of this crystal's gap in HSE06. The tests and other runs of ours that the methods' notes cite mostly used earlier builds of the programs."], "on r²SCAN": ["Aligned by the mean electrostatic potential, HSE06's valence-band top lies 0.70 eV below r²SCAN's, and its conduction-band bottom 0.39 eV above r²SCAN's, whose gap is 2.24 eV with the supercell's settings. Unless it is said below, a deep level stays put while those edges move, so its depth changes by that edge's shift.", "With r²SCAN, VASP also relaxed the states that are stable or nearly so in a larger supercell, of 130 atoms whose images lie 12.4 Å apart, and corrected them likewise. That changed their energies by −0.08 eV at +2. The results include those changes, while the structures are the first cell's. Any other charge takes the change of the nearest one that was repeated. Counting from the valence-band top, the first cell alone gave (+2/+1) shallow, under 0.01 eV from the conduction-band bottom by a hydrogen-like model; (+1/0) shallow, under 0.01 eV from the conduction-band bottom by a hydrogen-like model.", "The level (+2/+1) is shallow: no deeper state of its electron was found by a search that began in PBEsol, and a hydrogen-like model with a calculated band mass of 0.89 free-electron masses binds it by under 0.01 eV. The level (+1/0) is shallow: no deeper state of its electron was found by a search that began in PBEsol, and a hydrogen-like model with a calculated band mass of 0.89 free-electron masses binds it by under 0.01 eV.", "At a charge of +2, it has 6 O at 2.03 to 2.18 Å, where Sr had 12 O at 2.76 Å (of which 6 O are now 3.27 to 3.48 Å away), and lies 0.8 Å off the site.", "Where Hf has a partly filled d or f shell, its levels are less sure, since r²SCAN misplaces such a shell. No run was made at a negative charge, since the search stops where PBEsol shows no level of the defect's own for more electrons, so such a state isn't ruled out.", "O₂ is taken as no richer than at 1000 K and 1 bar, and all else is at 0 K. With the Fermi level less than 2.60 eV above the valence-band top its energy is below zero, so it would form until it had pushed the Fermi level back.", "In such a compound of Ti, HSE06's gap may be too wide as well as too narrow, and the levels' depths err with it. The edges' error also passes into the formation energies of charged states, and of those with a shallow or localised carrier.", "The chemical potentials rest on energies at 0 K in r²SCAN, by our DFT code, of the elements, the host and any competing phases, each relaxed within its symmetry and searched for lower magnetic states in small cells. Those phases were picked from lists of known and predicted crystals by earlier calculations and learned potentials' estimates, so one may have been missed. Unmeasured cells that seem to be only the host with a little of the guest weren't counted.", "The formation energy depends only on the difference between the two chemical potentials, and other pairs may give the same."], "on HSE06": ["Our DFT code then relaxed the perfect cell and two of the defect's structures in HSE06, on the same lattice. The perfect cell's atoms hardly moved. The valence-band top is the perfect cell's highest level, moved by HSE06's step from its k-point to the true top, and the gap of 3.3 eV is HSE06's by our DFT code.", "At each structure's end our DFT code searched for a lower electronic state, with the net spin free. The atoms were held in that search, so it can miss a state that is lower only once they have moved. For the states that count it found none more than 0.03 eV lower.", "With r²SCAN, VASP also relaxed the states that are stable or nearly so in a larger supercell, of 130 atoms whose images lie 12.4 Å apart, and corrected them likewise. That changed their energies by −0.08 eV at +2. HSE06 wasn't run in that cell, and its energies at those charges are given the same changes. Any other charge takes the change of the nearest one that was repeated.", "As the Fermi level rises through the gap, the defect's charge goes from +2 to +1, then 0. (+2/+1) is shallow: no deeper state of its electron was found, and a hydrogen-like model with a calculated band mass of 0.89 free-electron masses binds it by under 0.01 eV. (+1/0) is shallow: no deeper state of its electron was found, and a hydrogen-like model with a calculated band mass of 0.89 free-electron masses binds it by under 0.01 eV. No negative state was found to be stable in the gap.", "Counting from the valence-band top, the study from r²SCAN's energies, in the same gap, has (+2/+1) shallow, under 0.01 eV from the conduction-band bottom by a hydrogen-like model; (+1/0) shallow, under 0.01 eV from the conduction-band bottom by a hydrogen-like model.", "At a charge of +2, it has 6 O at 2.03 to 2.23 Å, where Sr had 12 O at 2.76 Å (of which 6 O are now 3.23 to 3.47 Å away), and lies 0.8 Å off the site.", "The defect's own relaxation in HSE06 gained 0.09 eV at +2 and 0.19 eV at +1.", "Where Hf has a partly filled d or f shell, its levels are less sure, since its starting structures and spins come from semilocal functionals, and a hybrid too can misplace such a shell. No run was made at a negative charge, since the search stops where PBEsol shows no level of the defect's own for more electrons, so such a state isn't ruled out.", "A shallow level's depth isn't the hybrid's own, since the model takes the mass and permittivity that the study in r²SCAN used. In such a compound of Ti, HSE06's gap may be too wide as well as too narrow, and the levels' depths err with it."], "on DD-RSH-CAM": ["Our DFT code then relaxed the perfect cell and two of the defect's structures in DD-RSH-CAM, on the same lattice. The perfect cell's atoms hardly moved. The valence-band top is the perfect cell's highest level, moved by DD-RSH-CAM's step from its k-point to the true top, and the gap of 4.3 eV is DD-RSH-CAM's by our DFT code. DD-RSH-CAM's share of exact exchange falls from 100% at short range to 18% at long range, which is the inverse of the crystal's electronic permittivity, and is half way between at 0.3 Å. Where a band edge is made of d levels whose shell isn't full, DD-RSH-CAM's gap can be far too wide: by 1 to 3 eV in the monoxides from MnO to NiO (Liu et al., 2020, J. Phys.: Condens. Matter 32, 015502). In our tests it is 0.7 eV too wide in TiO₂, whose shell is empty, and in LiCoO₂, whose cobalt has no moment, it is 6.5 eV where HSE06 gives 4.2.", "At each structure's end our DFT code searched for a lower electronic state, with the net spin free. The atoms were held in that search, so it can miss a state that is lower only once they have moved. For the states that count it found none more than 0.03 eV lower.", "With r²SCAN, VASP also relaxed the states that are stable or nearly so in a larger supercell, of 130 atoms whose images lie 12.4 Å apart, and corrected them likewise. That changed their energies by −0.08 eV at +2. DD-RSH-CAM wasn't run in that cell, and its energies at those charges are given the same changes. Any other charge takes the change of the nearest one that was repeated.", "As the Fermi level rises through the gap, the defect's charge goes from +2 to +1, then 0. (+2/+1) lies 3.87 eV above the valence-band top and 0.39 eV below the conduction-band bottom. (+1/0) isn't settled: at a charge of 0, a further electron may well be held like the one before it, but this method can't show by how much. It isn't known whether the defect can turn negative.", "Counting from the valence-band top, the study from r²SCAN's energies, in HSE06's gap of 3.3 eV, has (+2/+1) shallow, under 0.01 eV from the conduction-band bottom by a hydrogen-like model; (+1/0) shallow, under 0.01 eV from the conduction-band bottom by a hydrogen-like model.", "At a charge of +2, it has 6 O at 2.02 to 2.24 Å, where Sr had 12 O at 2.76 Å (of which 6 O are now 3.21 to 3.49 Å away), and lies 0.8 Å off the site. At a charge of +1, with one unpaired electron and 81% of the atoms' spin on one Ti, it has 6 O at 2.02 to 2.23 Å, where Sr had 12 O at 2.76 Å (of which 6 O are now 3.24 to 3.50 Å away), and lies 0.8 Å off the site.", "The defect's own relaxation in DD-RSH-CAM gained 0.14 eV at +2 and 0.59 eV at +1.", "At a charge of +1 the defect can capture a hole from the valence-band top, which frees 3.87 eV. The atoms then move, by 1.3 amu^½ Å in mass-weighted distance, and give 1.03 eV to phonons, so the emission peaks at 2.84 eV. Of that relaxation, 0.37 eV is the correction for the cell's size, mostly for the ions' polarisation beyond it. The motion and its forces are only those within the cell. By the forces that set off that motion, the phonons' mean energy is 93 meV, and so the Huang–Rhys factor is 11. That makes the band 0.73 eV wide at half its height in the cold, and 0.75 eV at 300 K. The two states' parabolas cross 2.0 eV up, which is the classical barrier to capture without light. Any error in DD-RSH-CAM's gap passes into these energies. Stiff modes rule the phonons' mean energy, so the Huang–Rhys factor is a lower bound. This isn't the light of a transition within Hf's own d or f shells, which wasn't calculated. This hybrid's light, as it's calculated here, wasn't checked against measurement.", "Where Hf has a partly filled d or f shell, its levels are less sure, since its starting structures and spins come from semilocal functionals, and a hybrid too can misplace such a shell."]}, "run_times": ["HSE06 single point, with a search for lower states, in our DFT code (60 atoms): 207 s on 8 vCPUs (AMD EPYC).", "HSE06 relaxation, with a search for lower states, in our DFT code, 3 runs (60 atoms): 83 to 1,273 s each on 8 vCPUs (AMD EPYC).", "HSE06 band edges of the host in our DFT code (5 atoms): 6 s on 16 vCPUs (AMD EPYC).", "DD-RSH-CAM single point, with a search for lower states, in our DFT code, 2 runs (60 atoms): 133 to 386 s each on 8 vCPUs (AMD EPYC).", "DD-RSH-CAM relaxation, with a search for lower states, in our DFT code, 3 runs (60 atoms): 120 to 2,312 s each on 8 vCPUs (AMD EPYC, Intel Xeon).", "DD-RSH-CAM band edges of the host in our DFT code (5 atoms): 7 s on 16 vCPUs (AMD EPYC).", "HSE06 single point of a reference in our DFT code, 2 runs (1 to 2 atoms): 17 to 61 s each on 8 vCPUs (AMD EPYC).", "r²SCAN single point, with a search for lower states, in our DFT code, 2 runs (60 atoms): 39 to 43 s each on 8 vCPUs (AMD EPYC).", "r²SCAN single point of a reference in our DFT code, 2 runs (1 to 2 atoms): 3 to 7 s each on 8 vCPUs (AMD EPYC)."]}